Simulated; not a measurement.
{"material": "amorphous MgO on monolayer WSe₂", "family": "amorphous insulators on monolayer channels", "design": {"channel": "WSe2", "host": "Mg", "guest": "Mg", "share": 0.2, "nitrogen": 0}, "what": "one periodic stack of amorphous MgO and monolayer WSe₂, with two interfaces", "formula": "Mg78W12H8O82Se24", "method": "A stack is periodic, with one perfect trigonal prismatic sheet of 12 formula units between the two faces of a film of the insulator. The film was melted and quenched alone by the learned potential PET-MAD, with every mass set to 25 u, and four hydrogens on each face, which extra anions balance (two H₂O in an oxide). Restraints kept it within 21 Å, the anions apart, and each hydrogen on an anion near its face. That potential, with D3's dispersion, laid the sheet on the film and set the stack's height. Then r²SCAN+rVV10 relaxed its atoms for up to about eight steps at Γ, and r²SCAN at one other k-point lined up the sheet and the film's middle by the potentials at their atoms. The insulator's edges are medians over 6 cells of the glass alone, which PET-MAD quenched and r²SCAN relaxed. They are from PBE0 with 1/ε∞ of exact exchange, in one snapshot of PET-MAD's zero-point and 300 K vibrations. The sheet is cut from the 2H crystal, as r²SCAN+rVV10 relaxes that. Its edges are the free sheet's in HSE06, each moved as spin–orbit coupling moves r²SCAN's. The code is our DFT code, but for the crystal, the spin–orbit shifts and the glass's ε∞, which are VASP's.", "check_against_measurements": {"summary": "This method failed its check, against 20 barriers for holes by photoemission on MoS₂ and WS₂ of one or more layers. A change of insulator was 1.31 eV off (root mean square), where 0.5 was allowed and predicting no change gives 1.28. The values were 1.0 eV off, and the worst, one each of TiO₂ and ZnO, 2.5 eV. Three changes of channel on silica were 0.95 eV off, against 0.57. Six conduction edges by internal photoemission were from 0.4 eV too low to 1.4 eV too high. These figures are from before hydrogen was tethered to the anions in the melt. The channel's gap, which the barrier for electrons subtracts, is unchecked, as are the density, the permittivity and the bonds.", "properties": {}}, "caveats": ["The barriers rest on the dipoles of the film's faces, which the potential and the assumed amount of hydrogen set, and the standard errors leave that out. The potential feels no long-range field, and nothing keeps a film unpolarised. So a stack's barriers are for the film's middle, between faces whose own can differ by 2 eV. An insulator that is grown on a sheet may meet it quite differently, and its screening of the sheet's gap isn't included.", "A stack has a gap if r²SCAN gives it over 0.3 eV at its one k-point. The others are averaged in, and the mean is unsound if they are the majority.", "By our own rule, a cell is partly crystallised if its cations' strongest Bragg peak is over half a perfect crystal's. Glassy ones have 0.15 to 0.4 of it, and some lie between.", "The hybrid's gaps of these glasses can miss those of real films by about 2 eV either way. Silica's is 9.9 eV against a measured 8.9 (Afanas'ev and Stesmans, 2000).", "The quick quench leaves defects in some films, such as molecules of water, or silicon with under four anions."], "this_stack": {"electron_barrier_ev": 1.958, "hole_barrier_ev": 1.939, "r2scan_gap_at_one_k_point_ev": 1.664}, "mean_of_all_stacks": {"electron_barrier_ev": 2.103, "hole_barrier_ev": 1.795, "percent_with_a_gap": 100.0}, "partly_crystallised": false, "strongest_bragg_peak_of_the_cations": 0.236, "closest_pair_across_without_hydrogen": {"atoms": "Se–Mg", "angstrom": 2.96}, "hydrogens_on_no_anion": 0, "oxygens_with_two_or_more_hydrogens": 0, "quench_ps": 15.3, "structure_from_learned_potential": {"lattice_angstrom": [[11.424, 0.0, 0.0], [-5.712, 9.894, 0.0], [0.0, 0.0, 26.03]], "sites_fractional": [["W", 0.148, 0.6496, 0.0577], ["Se", 0.8154, 0.3166, 0.993], ["Se", 0.8176, 0.3181, 0.1204], ["W", 0.3151, 0.9839, 0.0581], ["Se", 0.9829, 0.6507, 0.9934], ["Se", 0.9817, 0.6502, 0.1213], ["W", 0.1491, 0.1506, 0.0566], ["Se", 0.8149, 0.8167, 0.9937], ["Se", 0.8169, 0.8181, 0.1212], ["W", 0.315, 0.4819, 0.0577], ["Se", 0.9822, 0.1497, 0.9924], ["Se", 0.9833, 0.1511, 0.1208], ["W", 0.483, 0.8174, 0.0587], ["Se", 0.1499, 0.4842, 0.9931], ["Se", 0.148, 0.4821, 0.1202], ["W", 0.4809, 0.3174, 0.0574], ["Se", 0.1495, 0.9836, 0.9932], ["Se", 0.1484, 0.9845, 0.1214], ["W", 0.6498, 0.6501, 0.0581], ["Se", 0.3155, 0.3178, 0.9928], ["Se", 0.3143, 0.3154, 0.1213], ["W", 0.8165, 0.9847, 0.0573], ["Se", 0.4825, 0.6491, 0.9956], ["Se", 0.482, 0.6492, 0.122], ["W", 0.6499, 0.1515, 0.058], ["Se", 0.3161, 0.8158, 0.9952], ["Se", 0.3147, 0.8164, 0.1221], ["W", 0.8164, 0.4837, 0.0569], ["Se", 0.4832, 0.1524, 0.995], ["Se", 0.4819, 0.151, 0.1217], ["W", 0.9826, 0.8173, 0.0572], ["Se", 0.6489, 0.4842, 0.9935], ["Se", 0.649, 0.4815, 0.1207], ["W", 0.9827, 0.3164, 0.0565], ["Se", 0.6488, 0.9849, 0.9946], ["Se", 0.6504, 0.9848, 0.1219], ["Mg", 0.1333, 0.8772, 0.7513], ["Mg", 0.4196, 0.0205, 0.7544], ["O", 0.9433, 0.0128, 0.4986], ["Mg", 0.7701, 0.3035, 0.8268], ["Mg", 0.8554, 0.7798, 0.3637], ["O", 0.0786, 0.4555, 0.5507], ["Mg", 0.4636, 0.1887, 0.6478], ["Mg", 0.1507, 0.0054, 0.6343], ["Mg", 0.8636, 0.018, 0.315], ["O", 0.8737, 0.0558, 0.394], ["Mg", 0.383, 0.9995, 0.5484], ["O", 0.7545, 0.5107, 0.7792], ["O", 0.1734, 0.5059, 0.2442], ["Mg", 0.4146, 0.5099, 0.4959], ["Mg", 0.9427, 0.1395, 0.8434], ["Mg", 0.9083, 0.3198, 0.5848], ["Mg", 0.4348, 0.4871, 0.7502], ["Mg", 0.078, 0.2829, 0.7564], ["O", 0.6935, 0.5741, 0.6124], ["O", 0.5623, 0.8138, 0.891], ["O", 0.6568, 0.2808, 0.6591], ["O", 0.2952, 0.6775, 0.8249], ["O", 0.07, 0.7078, 0.4957], ["Mg", 0.5684, 0.8501, 0.3133], ["Mg", 0.7392, 0.18, 0.6856], ["Mg", 0.347, 0.7067, 0.4589], ["Mg", 0.7788, 0.8363, 0.5154], ["Mg", 0.0523, 0.8247, 0.5454], ["O", 0.0258, 0.837, 0.4042], ["O", 0.2308, 0.4126, 0.3461], ["O", 0.9039, 0.564, 0.6865], ["O", 0.5741, 0.486, 0.7088], ["Mg", 0.9203, 0.4568, 0.7447], ["Mg", 0.9079, 0.6917, 0.4582], ["O", 0.6356, 0.9743, 0.7012], ["Mg", 0.8178, 0.4518, 0.3036], ["O", 0.4195, 0.3026, 0.6051], ["Mg", 0.5165, 0.8403, 0.5324], ["Mg", 0.066, 0.2403, 0.3827], ["Mg", 0.7181, 0.0339, 0.7748], ["Mg", 0.0789, 0.3325, 0.4976], ["Mg", 0.1615, 0.5214, 0.3809], ["O", 0.3251, 0.366, 0.2388], ["O", 0.8394, 0.1608, 0.6276], ["Mg", 0.7645, 0.458, 0.6344], ["O", 0.6081, 0.3253, 0.2733], ["Mg", 0.2133, 0.8612, 0.4565], ["Mg", 0.0704, 0.6926, 0.6539], ["O", 0.763, 0.1288, 0.8457], ["O", 0.8422, 0.625, 0.3267], ["Mg", 0.5065, 0.4841, 0.6391], ["Mg", 0.6805, 0.6357, 0.2989], ["O", 0.8577, 0.7265, 0.5274], ["O", 0.505, 0.9246, 0.5943], ["O", 0.2685, 0.9986, 0.8034], ["O", 0.8771, 0.2078, 0.5228], ["O", 0.2235, 0.6718, 0.6364], ["Mg", 0.3223, 0.171, 0.4076], ["Mg", 0.915, 0.0793, 0.5749], ["O", 0.8119, 0.4206, 0.5614], ["Mg", 0.1298, 0.9988, 0.8605], ["O", 0.8205, 0.4787, 0.4552], ["O", 0.7728, 0.6505, 0.8676], ["Mg", 0.8496, 0.3485, 0.4125], ["Mg", 0.8222, 0.7703, 0.6201], ["Mg", 0.4874, 0.3098, 0.3288], ["Mg", 0.295, 0.8464, 0.8456], ["O", 0.1034, 0.7978, 0.8691], ["O", 0.3258, 0.0114, 0.6206], ["O", 0.8609, 0.3508, 0.2466], ["O", 0.7444, 0.6936, 0.4268], ["O", 0.0397, 0.5295, 0.3263], ["O", 0.9199, 0.0981, 0.7627], ["O", 0.0998, 0.4608, 0.7354], ["Mg", 0.1453, 0.1184, 0.5125], ["Mg", 0.6465, 0.4876, 0.4368], ["O", 0.9441, 0.7948, 0.7767], ["Mg", 0.4059, 0.4676, 0.3786], ["O", 0.9522, 0.4888, 0.8221], ["Mg", 0.7276, 0.5421, 0.5435], ["O", 0.4903, 0.9379, 0.7992], ["Mg", 0.1825, 0.9724, 0.3392], ["O", 0.957, 0.9852, 0.864], ["O", 0.6463, 0.6076, 0.2269], ["O", 0.2937, 0.1667, 0.3298], ["Mg", 0.2495, 0.3047, 0.5966], ["O", 0.707, 0.8028, 0.3333], ["Mg", 0.6215, 0.4758, 0.8343], ["O", 0.2164, 0.7019, 0.4075], ["Mg", 0.5121, 0.4144, 0.236], ["O", 0.9917, 0.9348, 0.3111], ["Mg", 0.3684, 0.7662, 0.7592], ["O", 0.6985, 0.0383, 0.2956], ["O", 0.1556, 0.1625, 0.4287], ["O", 0.4246, 0.9959, 0.8914], ["Mg", 0.2788, 0.3375, 0.8375], ["Mg", 0.2519, 0.5492, 0.6859], ["Mg", 0.6177, 0.7744, 0.4141], ["O", 0.3916, 0.8832, 0.4902], ["O", 0.502, 0.4938, 0.3135], ["Mg", 0.418, 0.1528, 0.8567], ["O", 0.5168, 0.1686, 0.5115], ["Mg", 0.7136, 0.2547, 0.5093], ["O", 0.1006, 0.3242, 0.8337], ["O", 0.5931, 0.2928, 0.8397], ["Mg", 0.6239, 0.7939, 0.7205], ["Mg", 0.9929, 0.9912, 0.4292], ["Mg", 0.4538, 0.2904, 0.5329], ["O", 0.3843, 0.6471, 0.5264], ["O", 0.2091, 0.9882, 0.5139], ["O", 0.4648, 0.5066, 0.8262], ["Mg", 0.0426, 0.6902, 0.3563], ["O", 0.4271, 0.6524, 0.7261], ["Mg", 0.8055, 0.0679, 0.4676], ["Mg", 0.4928, 0.6928, 0.8324], ["O", 0.6687, 0.8253, 0.7935], ["Mg", 0.676, 0.9698, 0.627], ["O", 0.5621, 0.4697, 0.5047], ["O", 0.0352, 0.3721, 0.4278], ["O", 0.2553, 0.3265, 0.5185], ["Mg", 0.9163, 0.6388, 0.8243], ["O", 0.3179, 0.4779, 0.6305], ["Mg", 0.2019, 0.6711, 0.2793], ["Mg", 0.017, 0.367, 0.2866], ["O", 0.7635, 0.8907, 0.5861], ["O", 0.1007, 0.1199, 0.5912], ["Mg", 0.5887, 0.9867, 0.867], ["O", 0.4323, 0.6045, 0.4277], ["O", 0.2766, 0.8447, 0.7195], ["O", 0.5365, 0.9123, 0.3835], ["O", 0.764, 0.2667, 0.7515], ["Mg", 0.7092, 0.0923, 0.3708], ["Mg", 0.3467, 0.847, 0.3609], ["Mg", 0.9743, 0.5225, 0.5123], ["O", 0.4833, 0.3512, 0.4022], ["O", 0.3814, 0.7127, 0.3022], ["Mg", 0.2054, 0.2477, 0.2907], ["Mg", 0.5027, 0.0391, 0.4451], ["Mg", 0.3599, 0.8678, 0.6462], ["Mg", 0.1267, 0.5027, 0.8172], ["Mg", 0.3477, 0.5231, 0.2812], ["O", 0.0177, 0.202, 0.3052], ["O", 0.2651, 0.3162, 0.7573], ["O", 0.775, 0.2861, 0.3447], ["O", 0.0217, 0.8133, 0.6189], ["Mg", 0.8191, 0.8285, 0.8309], ["O", 0.1945, 0.8208, 0.3125], ["Mg", 0.2731, 0.1567, 0.7471], ["O", 0.3345, 0.0029, 0.4021], ["O", 0.2743, 0.1854, 0.8702], ["O", 0.4425, 0.1804, 0.7236], ["O", 0.7849, 0.7982, 0.692], ["O", 0.6552, 0.8776, 0.4798], ["Mg", 0.7811, 0.6346, 0.7232], ["Mg", 0.6899, 0.201, 0.277], ["Mg", 0.9338, 0.9481, 0.7313], ["Mg", 0.6259, 0.3396, 0.7359], ["Mg", 0.2562, 0.5753, 0.5812], ["O", 0.7063, 0.1645, 0.4414], ["O", 0.1227, 0.0146, 0.7088], ["H", 0.181, 0.4828, 0.2092], ["H", 0.8654, 0.368, 0.2103], ["H", 0.7, 0.6559, 0.1976], ["H", 0.982, 0.8865, 0.2796], ["H", 0.7771, 0.6649, 0.9041], ["H", 0.0787, 0.7565, 0.9027], ["H", 0.4057, 0.9902, 0.9276], ["H", 0.5273, 0.7804, 0.9245]]}, "structure_after_r2scan": {"lattice_angstrom": [[11.424, 0.0, 0.0], [-5.712, 9.894, 0.0], [0.0, 0.0, 26.03]], "sites_fractional": [["W", 0.0596, 0.6234, 0.0598], ["Se", 0.7237, 0.2882, 0.9952], ["Se", 0.7256, 0.2904, 0.1241], ["W", 0.225, 0.956, 0.0606], ["Se", 0.8925, 0.6231, 0.9955], ["Se", 0.8923, 0.623, 0.1233], ["W", 0.0594, 0.1243, 0.0592], ["Se", 0.7258, 0.7903, 0.9952], ["Se", 0.7262, 0.7908, 0.1244], ["W", 0.2246, 0.4542, 0.0603], ["Se", 0.8919, 0.1227, 0.9949], ["Se", 0.8932, 0.1239, 0.124], ["W", 0.3924, 0.7896, 0.061], ["Se", 0.0588, 0.4559, 0.9955], ["Se", 0.0571, 0.4553, 0.1234], ["W", 0.3885, 0.2892, 0.0598], ["Se", 0.0596, 0.9566, 0.9954], ["Se", 0.0579, 0.957, 0.124], ["W", 0.5601, 0.6243, 0.0601], ["Se", 0.2246, 0.2902, 0.9945], ["Se", 0.2235, 0.2882, 0.1249], ["W", 0.7271, 0.9567, 0.0601], ["Se", 0.3913, 0.6219, 0.9968], ["Se", 0.3927, 0.622, 0.1246], ["W", 0.5583, 0.1242, 0.0609], ["Se", 0.2271, 0.7902, 0.9963], ["Se", 0.2251, 0.7891, 0.1248], ["W", 0.7251, 0.4554, 0.0594], ["Se", 0.3908, 0.1241, 0.9968], ["Se", 0.3906, 0.1239, 0.1248], ["W", 0.8916, 0.7903, 0.0596], ["Se", 0.5575, 0.4562, 0.9955], ["Se", 0.5568, 0.454, 0.1228], ["W", 0.8908, 0.2887, 0.0593], ["Se", 0.5601, 0.9581, 0.9978], ["Se", 0.5602, 0.9572, 0.1249], ["Mg", 0.1358, 0.8829, 0.7523], ["Mg", 0.4192, 0.0179, 0.7525], ["O", 0.9671, 0.0213, 0.4972], ["Mg", 0.7769, 0.3088, 0.8276], ["Mg", 0.8828, 0.7845, 0.3619], ["O", 0.1017, 0.4618, 0.5494], ["Mg", 0.4823, 0.1974, 0.6467], ["Mg", 0.1703, 0.013, 0.6338], ["Mg", 0.8912, 0.0218, 0.312], ["O", 0.8983, 0.0603, 0.3917], ["Mg", 0.405, 0.0081, 0.5465], ["O", 0.7665, 0.5141, 0.7793], ["O", 0.2001, 0.51, 0.2403], ["Mg", 0.4386, 0.5184, 0.4944], ["Mg", 0.9504, 0.1443, 0.8458], ["Mg", 0.9289, 0.3267, 0.5829], ["Mg", 0.4427, 0.4924, 0.7516], ["Mg", 0.0924, 0.291, 0.7593], ["O", 0.7156, 0.5846, 0.6144], ["O", 0.5541, 0.8097, 0.8957], ["O", 0.6752, 0.2968, 0.6606], ["O", 0.2986, 0.678, 0.8294], ["O", 0.0935, 0.714, 0.4944], ["Mg", 0.5967, 0.8556, 0.3111], ["Mg", 0.7539, 0.1913, 0.6834], ["Mg", 0.3691, 0.7129, 0.4577], ["Mg", 0.8052, 0.8468, 0.5163], ["Mg", 0.0735, 0.8288, 0.5453], ["O", 0.0523, 0.8424, 0.4036], ["O", 0.2599, 0.4184, 0.3428], ["O", 0.9251, 0.5778, 0.6891], ["O", 0.5834, 0.4919, 0.7111], ["Mg", 0.9332, 0.4641, 0.7465], ["Mg", 0.9306, 0.6963, 0.4569], ["O", 0.6533, 0.9873, 0.7016], ["Mg", 0.8525, 0.4597, 0.3019], ["O", 0.4423, 0.3131, 0.6038], ["Mg", 0.5394, 0.8475, 0.5314], ["Mg", 0.093, 0.2442, 0.3801], ["Mg", 0.7445, 0.0635, 0.7723], ["Mg", 0.1024, 0.34, 0.4958], ["Mg", 0.1908, 0.5268, 0.3786], ["O", 0.3521, 0.3751, 0.2338], ["O", 0.8583, 0.1702, 0.6273], ["Mg", 0.7925, 0.4722, 0.6351], ["O", 0.6338, 0.3261, 0.2713], ["Mg", 0.2353, 0.8689, 0.4549], ["Mg", 0.0988, 0.7099, 0.6601], ["O", 0.7691, 0.1328, 0.8462], ["O", 0.8736, 0.6312, 0.3247], ["Mg", 0.5265, 0.4916, 0.6401], ["Mg", 0.7104, 0.6395, 0.2965], ["O", 0.8796, 0.7319, 0.5254], ["O", 0.5276, 0.9291, 0.594], ["O", 0.2739, 0.0097, 0.8025], ["O", 0.9008, 0.2165, 0.521], ["O", 0.243, 0.6783, 0.6361], ["Mg", 0.3478, 0.1772, 0.4057], ["Mg", 0.9383, 0.0895, 0.5739], ["O", 0.835, 0.431, 0.5621], ["Mg", 0.1367, 0.0058, 0.8613], ["O", 0.8414, 0.4755, 0.4558], ["O", 0.7796, 0.6553, 0.8679], ["Mg", 0.8778, 0.3531, 0.4106], ["Mg", 0.8423, 0.7805, 0.6231], ["Mg", 0.5174, 0.3137, 0.3276], ["Mg", 0.3033, 0.8524, 0.8468], ["O", 0.1125, 0.8072, 0.8694], ["O", 0.3471, 0.018, 0.62], ["O", 0.89, 0.3569, 0.2435], ["O", 0.7671, 0.694, 0.4231], ["O", 0.07, 0.536, 0.3231], ["O", 0.9369, 0.1059, 0.7652], ["O", 0.1159, 0.4704, 0.7382], ["Mg", 0.168, 0.1242, 0.5115], ["Mg", 0.6708, 0.4919, 0.4367], ["O", 0.9495, 0.8024, 0.7784], ["Mg", 0.4347, 0.4745, 0.3763], ["O", 0.9596, 0.4928, 0.825], ["Mg", 0.7474, 0.5518, 0.545], ["O", 0.4793, 0.9312, 0.799], ["Mg", 0.2112, 0.9795, 0.3364], ["O", 0.9633, 0.9901, 0.868], ["O", 0.6911, 0.6034, 0.2236], ["O", 0.3223, 0.1747, 0.3272], ["Mg", 0.2722, 0.3142, 0.5947], ["O", 0.7358, 0.8075, 0.3292], ["Mg", 0.6307, 0.4816, 0.8337], ["O", 0.241, 0.7075, 0.4049], ["Mg", 0.5393, 0.418, 0.2357], ["O", 0.0204, 0.9395, 0.3095], ["Mg", 0.3568, 0.7564, 0.761], ["O", 0.7263, 0.0435, 0.2927], ["O", 0.1807, 0.1663, 0.4263], ["O", 0.437, 0.0026, 0.8915], ["Mg", 0.289, 0.3398, 0.8401], ["Mg", 0.265, 0.5524, 0.6854], ["Mg", 0.6426, 0.7797, 0.4133], ["O", 0.4158, 0.8909, 0.4885], ["O", 0.5292, 0.4978, 0.31], ["Mg", 0.4254, 0.1563, 0.8561], ["O", 0.5397, 0.1785, 0.5098], ["Mg", 0.7374, 0.272, 0.5046], ["O", 0.1106, 0.3276, 0.837], ["O", 0.6, 0.2982, 0.8392], ["Mg", 0.6316, 0.8058, 0.7251], ["Mg", 0.017, 0.9971, 0.428], ["Mg", 0.4735, 0.2986, 0.5313], ["O", 0.4064, 0.6538, 0.5253], ["O", 0.2305, 0.993, 0.5133], ["O", 0.4731, 0.5109, 0.8279], ["Mg", 0.0742, 0.6973, 0.3552], ["O", 0.4349, 0.6586, 0.7288], ["Mg", 0.8293, 0.0746, 0.4662], ["Mg", 0.4973, 0.695, 0.8341], ["O", 0.6744, 0.8364, 0.7987], ["Mg", 0.6984, 0.9755, 0.6279], ["O", 0.586, 0.4783, 0.5039], ["O", 0.0628, 0.3763, 0.4247], ["O", 0.2802, 0.3335, 0.5167], ["Mg", 0.924, 0.644, 0.8252], ["O", 0.3359, 0.484, 0.6309], ["Mg", 0.2299, 0.6759, 0.2768], ["Mg", 0.0453, 0.3715, 0.284], ["O", 0.7905, 0.9015, 0.5866], ["O", 0.1236, 0.1296, 0.5901], ["Mg", 0.5942, 0.9802, 0.8621], ["O", 0.4548, 0.6103, 0.4255], ["O", 0.2686, 0.8388, 0.7186], ["O", 0.5637, 0.9168, 0.3812], ["O", 0.7808, 0.2681, 0.7523], ["Mg", 0.7371, 0.0969, 0.3685], ["Mg", 0.3743, 0.8541, 0.3591], ["Mg", 0.9971, 0.5314, 0.5135], ["O", 0.5101, 0.3572, 0.4005], ["O", 0.4102, 0.7181, 0.2986], ["Mg", 0.2343, 0.2549, 0.2877], ["Mg", 0.5276, 0.0453, 0.4433], ["Mg", 0.3805, 0.8733, 0.6441], ["Mg", 0.1327, 0.5044, 0.8218], ["Mg", 0.3758, 0.5302, 0.2794], ["O", 0.0459, 0.2062, 0.3023], ["O", 0.2763, 0.3191, 0.7601], ["O", 0.8077, 0.2927, 0.342], ["O", 0.0412, 0.8202, 0.6194], ["Mg", 0.8285, 0.8361, 0.8318], ["O", 0.2235, 0.827, 0.31], ["Mg", 0.2836, 0.1613, 0.7459], ["O", 0.3601, 0.009, 0.3997], ["O", 0.284, 0.1891, 0.876], ["O", 0.4531, 0.1829, 0.7223], ["O", 0.7914, 0.8056, 0.6942], ["O", 0.6796, 0.8828, 0.4792], ["Mg", 0.7902, 0.6407, 0.7244], ["Mg", 0.7196, 0.2073, 0.2745], ["Mg", 0.9445, 0.957, 0.7309], ["Mg", 0.635, 0.3457, 0.7356], ["Mg", 0.2777, 0.5834, 0.5805], ["O", 0.7305, 0.1704, 0.4389], ["O", 0.1318, 0.0199, 0.7078], ["H", 0.2221, 0.4794, 0.2093], ["H", 0.9038, 0.3829, 0.208], ["H", 0.7665, 0.6274, 0.2012], ["H", 0.008, 0.8857, 0.2792], ["H", 0.7825, 0.6691, 0.9044], ["H", 0.0895, 0.7648, 0.9027], ["H", 0.4268, 0.0049, 0.928], ["H", 0.4852, 0.7747, 0.9217]]}, "definitions": "The barrier for holes is the channel's valence edge less the insulator's, and that for electrons is the insulator's conduction edge less the channel's. By our own rule, the glass's valence edge passes over one filled level for every 20 anions, which in oxides usually puts it 0.2 to 0.7 eV under the highest, and with nitrogen can put it further. Its conduction edge passes over up to as many empty levels that are spread over fewer than ten atoms.", "run_times": ["r²SCAN and HSE06 on the channel in our DFT code, 2 runs (3 to 12 atoms): 24 to 45 s each on 16 vCPUs (AMD EPYC, Intel Xeon).", "melt, quench and vibrations of the glass with PET-MAD, 6 runs (132 atoms): 2,167 to 2,276 s each on 4 vCPUs (AMD EPYC).", "r²SCAN relaxation of the glass in our DFT code, 6 runs (132 atoms): 111 to 925 s each on 16 vCPUs (AMD EPYC, Intel Xeon).", "levels of the glass in our DFT code, once with HSE06 and twice with dielectric-dependent PBE0, 6 runs (132 atoms): 323 to 548 s each on 16 vCPUs (AMD EPYC).", "melt and quench of the film with PET-MAD, 16 runs (168 atoms): 2,669 to 4,823 s each on 4 vCPUs (AMD EPYC).", "relaxation of the sheet on the film with PET-MAD and D3, 16 runs (204 atoms): 609 to 923 s each on 4 vCPUs (AMD EPYC).", "r²SCAN+rVV10 relaxation of the stack in our DFT code, 16 runs (204 atoms): 79 to 272 s each on 16 vCPUs (AMD EPYC, Intel Xeon)."]}